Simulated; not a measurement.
{"formula": "BaSnAs2", "space_group": "I-42d", "property": "band gap", "method": {"name": "HSE06, without phonons or spin–orbit coupling, but for the values that name the coupling", "program": "dft", "known_error": "In our tests on 27 semiconductors to which it gave under 1 eV, HSE06 missed the measured gap by 0.2 eV on average."}, "notes": ["HSE06's band edges were sought on its k-mesh, at points where the ground state's bands lie at or near their edges, and where its own levels pointed to a narrower gap. So a place that symmetry doesn't fix is usually taken from those bands, and is only rough.", "The change that spin–orbit coupling makes to the gap is from HSE06 made self-consistent with it.", "Coordinates of k are in the reciprocal axes of the conventional cell."], "caution": "The crystal's structure or ground state is in some doubt; see the notes after the results.", "values": {"band_gap_eV": 0.89, "gap_type": "indirect, but nearly direct", "valence_top_at": "Γ", "conduction_bottom_at": "near k = (0.64, 0, 0)", "least_direct_gap_eV": 0.91, "least_direct_gap_at": "Γ", "band_gap_with_spin_orbit_eV": 0.87, "least_direct_gap_with_spin_orbit_eV": 0.9}, "structure": {"cell": {"a": 7.686, "c": 8.42}, "sites": [["Ba", "4a", 0, 0, 0], ["Sn", "4b", 0, 0, 0.5], ["As", "8d", 0.3195, 0.25, 0.125]], "relaxed_in": "r²SCAN+rVV10", "starting_structure": "a calculated one from the Alexandria database"}, "ground_state": {"method": "r²SCAN+rVV10", "program": "dft", "energy_above_hull_meV_per_atom": 51, "band_gap_eV": 0.64, "band_gap_with_spin_orbit_eV": 0.62, "magnetic_order": "none"}, "notes_on_the_results": {"notes": ["The remaining notes are on the crystal's structure and ground state.", "Another structure of this formula, one from Alexandria in space group C2/c, lies 44 meV per atom below the crystal."]}, "run_times": {"this_property": ["HSE06 single point with band energies, 2 runs (8 atoms, bands at 1 k-point): 11 s (16 k-points) and 20 s (4×4×4 k-mesh) on 16 vCPUs (AMD EPYC).", "HSE06+SOC single point with band energies (8 atoms, 16 k-points, bands at 1 k-point): 59 s on 16 vCPUs (AMD EPYC).", "Together these used 24 vCPU-minutes."]}}